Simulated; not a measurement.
{"formula": "Fe2ZrAl", "space_group": "Pmma", "property": "Bader charges", "method": {"name": "r²SCAN, with Bader's analysis of the density", "program": "our DFT code", "known_error": "In our tests on over 100 crystals, our DFT code's and VASP's mean charges of an element differed by 0.01 e in the median, and by about 0.3 e at most, in perchlorates, where our DFT code's match a calculation with all the electrons."}, "notes": ["Sites are numbered by element in the order of the structure's list, and are given only where an element's atoms differ by 0.05 e or more.", "A Bader charge is not an oxidation state: in a salt it's usually smaller, and in an alloy it also counts how the atoms share the space.", "Our own script averages the atoms' charges, and gives any maximum of the density on a bond between two like atoms of a non-metal or metalloid to those atoms.", "Electrons between the atoms, as in an electride, count as an atom's unless the density has a maximum there.", "The remaining notes are on the crystal's structure and ground state.", "r²SCAN puts the magnetic metals Cr, Fe and Co too low in energy beside many of their compounds, so one that has been made can seem unstable, most of all where that element is among its competing phases.", "r²SCAN can give a metal moments that are too large, or that the real one lacks, and can choose the wrong order."], "structure": {"cell": {"a": 4.801, "b": 3.967, "c": 6.489}, "sites": [["Fe", "2a", 0, 0, 0], ["Fe", "2f", 0.25, 0.5, 0.1135], ["Zr", "2f", 0.25, 0.5, 0.6936], ["Al", "2e", 0.25, 0, 0.3545]], "relaxed_in": "r²SCAN", "starting_structure": "a calculated one from the Alexandria database"}, "values": {"mean_charges_e": {"Fe": -0.77, "Zr": 1.31, "Al": 0.22}, "charges_of_unlike_sites_e": {"Fe1": -0.46, "Fe2": -1.07}, "mean_basin_volumes_Å3": {"Fe": 15.1, "Zr": 15.8, "Al": 15.9}}, "ground_state": {"method": "r²SCAN", "program": "our DFT code", "energy_above_hull_meV_per_atom": 72, "magnetic_order": "antiferromagnetic"}, "run_times": {"this_property": ["Our DFT code, r²SCAN single point with Bader charges (16 atoms, 378 k-points, spin-polarised): 89 s on 16 vCPUs (Intel Xeon)."]}}